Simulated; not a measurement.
{"formula": "GdVO4", "space_group": "P4/nbm", "property": "magnetic ground state among collinear orders", "method": {"name": "r²SCAN", "program": "dft", "known_error": "On compounds whose moments are Gd's in our tests, it told rightly whether a magnet has a net moment or is an antiferromagnet in 74 of 88, and gave a net moment to 14 of the 68 antiferromagnets. Its competing phases and elements may have used any of our builds. Put on one zero, their energies agreed within 0.13 meV per atom in nine of ten, but about one magnetic run in fifty ended in another state."}, "notes": ["The moments are spins alone, and a site's is that within a sphere whose radius is about 0.4 of its atom's shortest bond.", "The gap in r²SCAN is typically 20 to 30% too narrow, by our tests."], "caution": "Some of these results are doubtful; see the notes after them.", "values": {"magnetic_order": "antiferromagnetic", "kind_of_order_is_decided_in_this_method": true, "net_moment_μB_per_formula_unit": 0.0, "site_moments_μB": {"Gd": [6.9, -6.9]}, "list_of_orders": [{"order": "spins opposed in all of the Gd–Gd pairs at 3.90 Å, all at 4.75 Å and none at 5.52 Å", "energy_meV_per_magnetic_atom": -1.0}, {"order": "the ground state's order (spins opposed in all of the Gd–Gd pairs at 3.90 Å, none at 4.75 Å and none at 5.52 Å)", "energy_meV_per_magnetic_atom": -0.9}, {"order": "spins opposed in half of the Gd–Gd pairs at 3.90 Å, all at 4.75 Å and all at 5.52 Å", "energy_meV_per_magnetic_atom": -0.6}, {"order": "spins opposed in half of the Gd–Gd pairs at 3.90 Å, all at 4.75 Å and half at 5.52 Å", "energy_meV_per_magnetic_atom": -0.5}, {"order": "parallel spins", "energy_meV_per_magnetic_atom": 0}]}, "structure": {"origin_choice": 2, "cell": {"a": 5.521, "c": 4.753}, "sites": [["Gd", "2a", 0.25, 0.25, 0], ["V", "2d", 0.75, 0.25, 0.5], ["O", "8m", 0.0815, 0.9185, 0.2641]], "relaxed_in": "r²SCAN", "starting_structure": "a calculated one from the Open Quantum Materials Database"}, "ground_state": {"method": "r²SCAN", "program": "dft", "energy_above_hull_meV_per_atom": 75}, "notes_on_the_results": {"notes": ["By their coarse meshes of k-points, the list's energies can be several meV off.", "The crystal's relaxation began in space group P2/c with 12 atoms in the primitive cell, and ended within 0.03 Å of the higher symmetry of space group P4/nbm.", "The crystal lies 75 meV per atom above another structure of this formula, a measured one (COD 1527824) in space group I4_1/amd.", "Spins are opposed in all of the Gd–Gd pairs at 3.90 Å and in none at 4.75 Å. The spins form alternating (010) layers, 2.8 Å apart.", "This is the lowest state found from 13 collinear starts. The list's distances and energies, per Gd, are from rougher runs with fewer k-points, on the structure relaxed from parallel spins. With the two compared states relaxed and with the full k-points, this state lies 0.9 meV per Gd below parallel spins. The list leaves out further states, from −0.5 up."]}}